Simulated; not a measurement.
{"formula": "AgCuCdSiS4", "space_group": "I-4", "property": "point defect", "of": {"defect": "Cu vacancy"}, "method": {"name": "r²SCAN supercell at one k-point, searched from several starting structures in PBEsol, corrected for its size, and set against HSE06's band edges", "program": "VASP 6.6.1, with our DFT code for the band edges and the permittivity, and pydefect 0.10.1 for the correction", "known_error": "This sort of defect wasn't checked systematically, but donors' levels deeper than 0.1 eV were 0.4 eV from measured ones on average, and anion vacancies' 0.6 eV; formation energies were 0.5 eV off for Schottky and Frenkel pairs, nearly all in halides, and a like calculation of neutral oxygen vacancies was 0.8 eV off."}, "notes": ["Charges from +1 to −1 were calculated, in a supercell of 48 atoms whose images lie 10.3 Å apart. There, at one mean-value k-point, away from Γ, VASP relaxed six defect structures with PBEsol, and then, with r²SCAN, the best at each charge that the defect held. A relaxation stops, often at its first step in the second functional, once it is predicted to gain under 4 meV more in the first or 8 meV in the second, and that gain is counted. One that runs out of steps may have up to 50 meV left. The size correction (after Kumagai and Oba) uses a static permittivity of 8.5 to 9.9 by axis.", "The remaining notes are on the crystal's structure and ground state.", "r²SCAN puts Cu's and Ag's filled d levels too high, so such a compound's gap is typically 0.6 to 1.1 eV too narrow, and can close."], "values": {"host_band_gap_eV": 2.12, "stable_charges": [0, -1], "transition_levels": [{"charges": "0/-1", "above_valence_band_eV": 0.15, "below_conduction_band_eV": 1.97, "kind": "shallow acceptor"}], "formation_energy_with_fermi_level_at_valence_band_top_eV": {"0": 1.01, "-1": 1.16}, "formation_energy_with_fermi_level_in_mid_gap_eV": 0.11, "growth_for_these_energies": {"favours_the_defect": "most", "chemical_potentials_from_elements_at_0_K_eV": {"Cu": -0.36}, "in_equilibrium_with": ["the phases into which the crystal would decompose, in its place", "solid Cu₂CdSiS₄ from the Materials Project", "solid Cd₂SiS₄ from Alexandria", "solid Cu₃SiS₄ from Alexandria"]}, "opposite_growth": {"chemical_potentials_from_elements_at_0_K_eV": {"Cu": -0.26}, "in_equilibrium_with": ["the phases into which the crystal would decompose, in its place", "elemental Ag", "solid Ag₂CdSiS₄ (structure by analogy)", "solid Cu₂CdSiS₄ from the Materials Project"], "adds_to_formation_energy_eV": 0.1}}, "structure": {"cell": {"a": 5.555, "c": 10.663}, "sites": [["Ag", "2a", 0, 0, 0], ["Cu", "2b", 0, 0, 0.5], ["Cd", "2c", 0, 0.5, 0.25], ["Si", "2d", 0, 0.5, 0.75], ["S", "8g", 0.1992, 0.2644, 0.6291]], "relaxed_in": "r²SCAN", "starting_structure": "a calculated one from the Open Quantum Materials Database"}, "ground_state": {"method": "r²SCAN", "program": "our DFT code", "energy_above_hull_meV_per_atom": 11, "magnetic_order": "none"}, "notes_on_the_results": {"notes": ["Aligned by the mean electrostatic potential, HSE06's valence-band top lies 0.68 eV below r²SCAN's, and its conduction-band bottom 0.17 eV above r²SCAN's, whose gap is 1.27 eV with the supercell's settings. Unless it is said below, a deep level stays put while those edges move, so its depth changes by that edge's shift.", "The level (0/−1) is shallow: no deeper state of its hole was found by a search that began in PBEsol, and a hydrogen-like model with a calculated band mass of 0.95 free-electron masses binds it by roughly 0.15 eV.", "At a charge of −1, its 4 nearest S (at first 2.30 Å away) move about 0.05 Å inwards.", "These energies put the crystal 11 meV per atom above its competing phases of other formulas, which is within the functional's error, so it is taken as level with them, which narrows the chemical potentials' range or fixes them.", "With the Fermi level less than 0.95 eV below the conduction-band bottom its energy is below zero, so it would form until it had pushed the Fermi level back."]}, "run_times": {"this_property": ["Our DFT code, r²SCAN single point (8 atoms, 4×4×4 k-mesh): 8 s on 4 vCPUs (AMD EPYC).", "Our DFT code, HSE06 single point with band energies (8 atoms, 5×5×5 k-mesh, bands at 1 k-point): 57 s on 16 vCPUs (AMD EPYC).", "Our DFT code, r²SCAN single point with band energies (8 atoms, 128 k-points, bands at 4 k-points): 10 s on 4 vCPUs (AMD EPYC).", "Our DFT code, r²SCAN DFPT Γ-point phonons, permittivity and Born charges with their ground state (8 atoms, 128 k-points, further k-points of its own for the field's response): 43 s on 16 vCPUs (AMD EPYC).", "pydefect, finite-size charge corrections, 5 runs: 2 to 3 s each on 4 vCPUs, summing to 12 s.", "Its runs, timed or not, include those on the perfect crystal, and any on an element, but not those behind its hull of competing phases."]}}